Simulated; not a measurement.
{"formula": "Mn3Ge", "space_group": "P6_3/mmc", "property": "Raman spectrum", "method": {"name": "harmonic modes at Γ, from force constants by displacements in r²SCAN", "program": "The DFT code, with our own scripts for the modes and their symmetries", "known_error": "In our tests on 8 metals, half of 23 measured Raman lines were met within 2.1%, but three were 13 to 15% off."}, "notes": ["Only a few kinds of bond are examined in naming a mode's motion, so it may also stretch others.", "The lines' areas aren't calculated.", "The magnetic order has less symmetry than the atoms, and the modes are averaged over its domains, so any splitting that it causes is left out.", "Scattering by magnons is left out.", "The k-points can move a metal's low modes far: in our tests a denser mesh raised one by half in one metal, and made a large imaginary one real in another.", "The remaining notes are on the crystal's structure and ground state.", "A real form can lie above another if it is made at high pressure or temperature. DFT can also misrank two forms, as r²SCAN puts rutile above anatase, and hcp Co above bcc.", "r²SCAN can give a metal moments that are too large, or that the real one lacks, and can choose the wrong order.", "r²SCAN's large moments on Mn made several metals' volumes over 5% too large in our tests."], "caution": "Some of these results are doubtful; see the notes after them.", "structure": {"cell": {"a": 5.35, "c": 4.41}, "sites": [["Mn", "6h", 0.8339, 0.6678, 0.25], ["Ge", "2c", "1/3", "2/3", 0.25]], "relaxed_in": "r²SCAN", "starting_structure": "a calculated one from the Materials Project"}, "values": {"lines_allowed_by_symmetry": 5, "strongest_line_cm-1": null, "strongest_line_percent_of_area": null, "strongest_line_efficiency_1e-9_per_cm_per_sr": null, "total_efficiency_1e-9_per_cm_per_sr": null, "lines": [{"frequency_cm-1": 105, "symmetry": "E2g", "kinetic_energy_and_motion": "Mn 97%"}, {"frequency_cm-1": 144, "symmetry": "E2g", "kinetic_energy_and_motion": "Ge 63%, Mn 37%"}, {"frequency_cm-1": 165, "symmetry": "E1g", "kinetic_energy_and_motion": "Mn 100%"}, {"frequency_cm-1": 247, "symmetry": "E2g", "kinetic_energy_and_motion": "Mn 66%, Ge 34%; stretches Mn–Ge"}, {"frequency_cm-1": 249, "symmetry": "A1g", "kinetic_energy_and_motion": "Mn 100%"}], "optical_modes_by_where_symmetry_allows_them": {"Raman": "A1g + E1g + 3E2g", "infrared": "A2u + 2E1u", "neither Raman nor infrared": "A2g + 2B1g + B1u + B2u + E2u"}}, "ground_state": {"method": "r²SCAN", "program": "dft", "energy_above_hull_meV_per_atom": 36, "magnetic_order": "ferrimagnetic"}, "notes_on_the_results": {"notes": ["In frozen waves, with the same functional and other k-points, the mode nearest to the one at 105 cm⁻¹ lies at 118, so that frequency is doubtful.", "In r²SCAN the crystal has no gap, so any laser would be in resonance.", "A separate calculation of its harmonic spectrum, by frozen waves, found no imaginary mode at its own wavevectors.", "The remaining notes are on the crystal's structure and ground state.", "Another structure of this formula, one from our own calculations in space group I4/mmm, lies 29 meV per atom below the crystal.", "A non-collinear magnetic order, of which none was calculated, is likely to be lower.", "In its magnetic order, a distortion strains the crystal by up to 0.6% and shifts atoms by up to 0.06 Å, which is averaged out in the structure that is given."]}, "run_times": {"this_property": ["r²SCAN finite-difference Γ-point phonons with their ground state (8 atoms, 864 k-points, spin-polarised): 9.2 min on 16 vCPUs (AMD EPYC)."]}}